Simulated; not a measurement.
{"formula": "Cu3OF5", "space_group": "P2_1", "property": "relaxed structure and formation energy", "method": {"name": "r²SCAN", "program": "dft", "known_error": "On oxides and halides in our tests, it missed measured formation enthalpies by 0.07 eV per atom and volumes by 1% on average. Its competing phases and elements may have used any of our builds. Put on one zero, their energies agreed within 0.13 meV per atom in nine of ten, but about one magnetic run in fifty ended in another state."}, "notes": ["A learned potential took the relaxation's first steps, and DFT finished it. No distortion of lower symmetry was looked for, except any that an order of spins or orbitals brings, so the crystal may be unstable against one.", "The hull is built from a list of measured and predicted phases of these elements, in the same method. Most of those were relaxed by a learned potential and then loosely by DFT, which in a few left the potential's cell as it was.", "In our tests the cohesive energies of 22 transition metals missed by 0.4 eV per atom on average, and a compound carries its elements' errors in proportion.", "A label such as Cu1 counts that element's sites, in the structure's order.", "The formation energy is relative to fcc Cu, O₂ molecules and F₂ molecules.", "Without a U, r²SCAN can turn an insulating oxide or halide with moments into a metal.", "r²SCAN can give a metal moments that are too large, or that the real one lacks, and can choose the wrong order."], "caution": "Some of these results are doubtful; see the notes after them.", "structure": {"cell": {"a": 5.408, "b": 4.54, "c": 7.877, "beta": 87.54}, "sites": [["Cu", "2a", 0.0677, 0.0079, 0.1706], ["Cu", "2a", 0.2493, 0.5, 0.5156], ["Cu", "2a", 0.416, 0.0393, 0.8288], ["O", "2a", 0.2212, 0.3274, 0.7372], ["F", "2a", 0.0444, 0.218, 0.4045], ["F", "2a", 0.1238, 0.8227, 0.9331], ["F", "2a", 0.277, 0.715, 0.2779], ["F", "2a", 0.372, 0.23, 0.0871], ["F", "2a", 0.4621, 0.8136, 0.5868]], "relaxed_in": "r²SCAN", "before_relaxation": {"source": "a calculated one from the Materials Project", "space_group": "P2_1", "cell": {"a": 5.883, "b": 4.612, "c": 7.629, "beta": 91.14}, "sites": [["Cu", "2a", 0.0575, 0, 0.1749], ["Cu", "2a", 0.255, 0.5144, 0.5106], ["Cu", "2a", 0.4052, 0.0507, 0.8338], ["O", "2a", 0.2229, 0.3389, 0.7258], ["F", "2a", 0.0743, 0.2288, 0.3958], ["F", "2a", 0.1072, 0.8248, 0.9431], ["F", "2a", 0.2716, 0.7194, 0.2852], ["F", "2a", 0.391, 0.2428, 0.0645], ["F", "2a", 0.4282, 0.8237, 0.612]]}}, "values": {"formation_energy_eV_per_atom": -1.539, "energy_above_hull_meV_per_atom": 77, "cohesive_energy_eV_per_atom": 3.64, "band_gap_eV": 0.0, "states_at_fermi_level_per_eV_per_atom": 0.13, "unenhanced_sommerfeld_coefficient_mJ_per_K2_per_mol_of_atoms": 0.31, "density_g_per_cm3": 5.18, "volume_Å3_per_atom": 10.73, "magnetic_order": "ferrimagnetic", "kind_of_order_is_decided_in_this_method": false, "net_moment_μB_per_formula_unit": 2.0, "dimensions_of_bonding": 3, "is_polar": true, "nearest_neighbours_Å": {"Cu–O": 1.85, "Cu–F": 1.92}, "neighbours": {"Cu1, Cu2 and Cu3": "1 O at 1.85 to 1.91 Å and 5 F at 1.92 to 2.22 Å [CuOF₅ octahedron, uneven bonds, angles 76 to 107°]", "O": "3 Cu (1 at 1.85, 1 at 1.88 and 1 at 1.91 Å)", "F1": "3 Cu (1 at 1.93, 1 at 1.95 and 1 at 2.07 Å)", "F2 and F3": "3 Cu at 1.96 to 2.11 Å", "F4": "3 Cu (1 at 1.95, 1 at 2.02 and 1 at 2.22 Å)", "F5": "3 Cu (1 at 1.92, 1 at 1.93 and 1 at 2.17 Å, the nearest two 133° apart)"}, "shortest_distances_of_other_pairs_Å": {"Cu–Cu": 2.95}, "lowest_mixture_of_other_formulas": [{"formula": "CuF2", "space_group": "P2_1/c", "share_of_atoms": 0.667, "formation_energy_eV_per_atom": -1.833, "structure_is_from": "the Materials Project"}, {"formula": "Cu2OF2", "space_group": "C2/c", "share_of_atoms": 0.278, "formation_energy_eV_per_atom": -1.414, "structure_is_from": "our own calculations"}, {"formula": "O2", "space_group": "C2/m", "share_of_atoms": 0.056, "formation_energy_eV_per_atom": -0.028, "structure_is_from": "the Materials Project"}], "energy_above_that_mixture_meV_per_atom": 77}, "notes_on_the_results": {"notes": ["The states at the Fermi level are averaged over about 0.1 eV. Its bands overlap so little that this average may be what gives it most of them, so they and the Sommerfeld coefficient are only rough.", "Through its 1 O and 5 F, each Cu shares edges with 2 Cu, and corners with 8 Cu (Cu–O/F–Cu 124 to 137°).", "Another structure of this formula, one from the Materials Project in space group P-1, lies 6 meV per atom below the crystal. That structure has a formation energy of −1.545 eV per atom and 11.1 Å³ per atom, and is listed with 18 atoms in its primitive cell. On its own mesh of k-points, that structure's gap is 0.1 eV in r²SCAN (a full calculation may find another magnetic order, and a gap that differs by about 1 eV).", "The magnetic order is undecided, since the lowest states are too close to rank with confidence.", "The gap depends on the order: in r²SCAN and on the same k-points, another state, with opposed spins and no net moment, has a gap of 0.21 eV.", "Any gap is under 0.05 eV, as the valence and conduction bands touch or nearly do. They are at most 0.03 eV apart."]}, "run_times": {"relaxation_and_ground_state": ["The learned potential PET-MAD, first guess at the structure, which DFT may not use (18 atoms): 8 s on 4 vCPUs (AMD EPYC).", "r²SCAN single point, 2 runs (18 atoms): 30 s (96 k-points, light settings) and 52 s (48 k-points, spin-polarised) on 4 vCPUs (Intel Xeon).", "r²SCAN single point, 59 runs (spin-polarised): from 6 s (18 atoms, 96 k-points, light settings) to 2.6 min (36 atoms, 256 k-points) on 16 vCPUs, summing to 28 min.", "r²SCAN relaxation, 8 runs (spin-polarised): from 14 s (18 atoms, 200 k-points, 2 steps) to 4.2 min (36 atoms, 48 k-points, 13 steps) on 16 vCPUs, summing to 14 min.", "r²SCAN single point with band energies, 4 runs (18 atoms, 512 k-points, spin-polarised): from 31 s (bands at 40 k-points) to 2.7 min (bands at 330 k-points) on 16 vCPUs, summing to 7.0 min.", "Together these used 13 vCPU-hours."]}}